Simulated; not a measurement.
{"series": "added O (1 for each (1×1) cell), on bare B2 (110) faces of the class: metal", "what_changes": "the material, and with it the slab's cell and thickness", "about": "These values are gathered from the members' own records, and the series may have further members that aren't given here. A pair of members is compared in the methods that have both. The methods disagree on it if two put it in opposite orders, each by more than any stated margin, and it's otherwise too close to tell if one is within that margin. Signs are counted likewise. A percentage is null where the mean size is within the margin. Agreement between methods doesn't show that they're right.", "quantities": [{"quantity": "the mean energy of 1/2 O₂(g) → O(surface), in eV", "methods_and_checks": ["r²SCAN+rVV10, on the lowest structures that a search on learned potentials and DFT's relaxations found. A mean or a change counts from the starting surface. RPBE and rev-vdW-DF2 are single points on the r²SCAN+rVV10 structures and lattice, and of those only rev-vdW-DF2 has dispersion. The cell keeps the untreated lattice, so a modified layer can be strained. Energies have no zero-point, thermal or spin–orbit terms, and none is a barrier. Against measurements, r²SCAN+rVV10 overbound atoms on metals by a mean 12% of their bonds (28% for halogens), where RPBE erred by 5%, and its shifts of levels were off by 38%. Both missed our marks."], "members": [{"member": "bare NiAl(110), at 8.7 per nm²", "note": "Back bonds broken in the cell: 44. Added atoms that lie beneath a neighbour: 4. Atoms other than H, N, O, S and halogens that lie over 1.2 Å from the starting places that they best match: 4 Al (up to 4.5 Å; 4 lifted by over 1.5 Å, and at most 4.3) and 4 Ni (up to 4.8 Å). With so many moved, another matching of the atoms could give far fewer broken and new bonds. New bonds among the surface's own atoms: 23 Ni–Ni and 2 Al–Ni.", "r²SCAN+rVV10": -3.85, "RPBE": -3.24, "rev-vdW-DF2": -3.77}, {"member": "bare RuAl(110), at 8.0 per nm²", "note": "Back bonds broken in the cell: 28. Added atoms that lie beneath a neighbour: 2. Atoms other than H, N, O, S and halogens that lie over 1.2 Å from the starting places that they best match: 4 Al (up to 3.0 Å; 2 lifted by over 1.5 Å, and at most 1.6) and 4 Ru (up to 2.4 Å). With so many moved, another matching of the atoms could give far fewer broken and new bonds. New bonds among the surface's own atoms: 15 Ru–Ru. Its own record lists a doubt.", "r²SCAN+rVV10": -3.75, "RPBE": -3.13, "rev-vdW-DF2": -3.67}], "agreement": {"margin": 0.03, "all methods": {"on_each_member's_sign": {"agree": 2, "disagree": 0}, "on_each_pair's_order": {"agree": 1, "disagree": 0}}, "RPBE against r²SCAN+rVV10": {"on_each_member's_sign": {"agree": 2, "disagree": 0}, "on_each_pair's_order": {"agree": 1, "disagree": 0}, "mean_difference": 0.615, "mean_absolute_difference_as_percent_of_the_mean_size": 16.2, "mean_absolute_difference_in_changes_between_members_as_percent_of_their_mean_size": 10.0}, "rev-vdW-DF2 against r²SCAN+rVV10": {"on_each_member's_sign": {"agree": 2, "disagree": 0}, "on_each_pair's_order": {"agree": 1, "disagree": 0}, "mean_difference": 0.08, "mean_absolute_difference_as_percent_of_the_mean_size": 2.1, "mean_absolute_difference_in_changes_between_members_as_percent_of_their_mean_size": 0.0}}}, {"quantity": "the change of the work function, in eV", "methods_and_checks": ["r²SCAN+rVV10, on the lowest structures that a search on learned potentials and DFT's relaxations found. A mean or a change counts from the starting surface. RPBE and rev-vdW-DF2 are single points on the r²SCAN+rVV10 structures and lattice, and of those only rev-vdW-DF2 has dispersion. The cell keeps the untreated lattice, so a modified layer can be strained. Energies have no zero-point, thermal or spin–orbit terms, and none is a barrier. Against measurements, r²SCAN+rVV10 overbound atoms on metals by a mean 12% of their bonds (28% for halogens), where RPBE erred by 5%, and its shifts of levels were off by 38%. Both missed our marks. A rebuilt layer's shift of levels depends on the structure that its search ended in, which all the methods share. In 76 such layers a second search moved it by a mean 22% (0.24 eV) in r²SCAN+rVV10, and by up to 2 eV, with a change of sign. It moved 78 plain overlayers' shifts by a mean 4%, and seven of those by 0.05 to 0.5 eV."], "members": [{"member": "bare NiAl(110), at 8.7 per nm²", "r²SCAN+rVV10": 0.62, "RPBE": 0.64, "rev-vdW-DF2": 0.71}, {"member": "bare RuAl(110), at 8.0 per nm²", "note": "Its own record lists a doubt.", "r²SCAN+rVV10": 0.14, "RPBE": 0.16, "rev-vdW-DF2": 0.2}], "agreement": {"margin": 0.03, "all methods": {"on_each_member's_sign": {"agree": 2, "disagree": 0}, "on_each_pair's_order": {"agree": 1, "disagree": 0}}, "RPBE against r²SCAN+rVV10": {"on_each_member's_sign": {"agree": 2, "disagree": 0}, "on_each_pair's_order": {"agree": 1, "disagree": 0}, "mean_difference": 0.02, "mean_absolute_difference_as_percent_of_the_mean_size": 5.3, "mean_absolute_difference_in_changes_between_members_as_percent_of_their_mean_size": 0.0}, "rev-vdW-DF2 against r²SCAN+rVV10": {"on_each_member's_sign": {"agree": 2, "disagree": 0}, "on_each_pair's_order": {"agree": 1, "disagree": 0}, "mean_difference": 0.075, "mean_absolute_difference_as_percent_of_the_mean_size": 19.7, "mean_absolute_difference_in_changes_between_members_as_percent_of_their_mean_size": 6.2}}}]}